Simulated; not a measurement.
{"formula": "CsCa(N3)3·H2O", "space_group": "P-1", "property": "point defect", "of": {"defect": "Cl on O's site"}, "method": {"name": "HSE06 supercell at one k-point, with the atoms held where r²SCAN left them after a search in PBEsol, and corrected for its size", "program": "VASP 6.6.1, with our DFT code for the band gap and the permittivities, and pydefect 0.10.1 for the correction"}, "notes": ["Charges from +1 to −1 were calculated, in a supercell of 84 atoms whose images lie 10.4 Å apart. There, at one mean-value k-point, away from Γ, VASP relaxed ten defect structures with PBEsol, and then, with r²SCAN, the best at each charge that the defect held. A relaxation stops, often at its first step in the second functional, once it is predicted to gain under 4 meV more in the first or 8 meV in the second, and that gain is counted. One that runs out of steps may have up to 50 meV left. The size correction (after Kumagai and Oba) uses a static permittivity of 4.9 to 8.2 by axis.", "Only the nearest neighbours are listed, so longer bonds may be left out.", "The remaining notes are on the crystal's structure and ground state.", "r²SCAN makes azides too stable beside N₂. So an azide can seem stable though the real one would release energy by giving off N₂.", "The gap in r²SCAN is typically 20 to 30% too narrow, by our tests."], "caution": "Some of these results are doubtful; see the notes after them.", "values": {"host_band_gap_eV": 5.41, "stable_charges": [1, -1], "transition_levels": [{"charges": "+1/-1", "above_valence_band_eV": 2.37, "below_conduction_band_eV": 3.04}]}, "structure": {"cell": {"a": 6.835, "b": 7.569, "c": 8.793, "alpha": 71.24, "beta": 82.72, "gamma": 80.39}, "sites": [["Cs", "2i", 0.2424, 0.1806, 0.0956], ["Ca", "2i", 0.3097, 0.1871, 0.6], ["O", "2i", 0.1075, 0.4019, 0.7208], ["N", "2i", 0.0408, 0.8172, 0.4472], ["N", "2i", 0.1852, 0.8664, 0.4661], ["N", "2i", 0.2297, 0.6192, 0.893], ["N", "2i", 0.2559, 0.7743, 0.8705], ["N", "2i", 0.2799, 0.9313, 0.8504], ["N", "2i", 0.3077, 0.436, 0.3387], ["N", "2i", 0.3326, 0.9187, 0.4826], ["N", "2i", 0.3905, 0.5704, 0.2908], ["N", "2i", 0.4709, 0.7044, 0.2421], ["H", "2i", 0.026, 0.5419, 0.3113], ["H", "2i", 0.1565, 0.4909, 0.7612]], "relaxed_in": "r²SCAN", "starting_structure": "a measured one from the Crystallography Open Database"}, "ground_state": {"method": "r²SCAN", "program": "our DFT code", "energy_above_hull_meV_per_atom": 206, "magnetic_order": "none"}, "notes_on_the_results": {"notes": ["VASP then ran HSE06 on four of the defect's structures and on the perfect cell, with the atoms held. Those are the states that were stable in r²SCAN or might become so, and the hybrid hasn't tested any other charge. The valence-band top is the perfect cell's highest level, moved by r²SCAN's step from its k-point to the true top, and the gap of 5.4 eV is HSE06's by our DFT code.", "As the Fermi level rises through the gap, the defect's charge goes from +1 to −1. (+1/−1) lies 2.37 eV above the valence-band top and 3.04 eV below the conduction-band bottom. It takes more than one electron at once (negative U), and there the charge 0 lies 0.41 eV higher.", "Counting from the valence-band top, the study from r²SCAN's energies, in the same gap, has (+1/−1) at 2.24 eV.", "At a charge of +1, it has 2 H at 1.84 to 1.90 Å, where O had 2 H at 0.98 Å, and lies 0.4 Å off the site, and one H atom has moved 1.3 Å away from the defect's site. At a charge of −1, it has 1 Ca at 2.64 Å, 1 H at 2.86 Å and 3 N at 3.12 to 3.20 Å, where O had 2 H at 0.98 Å, 1 Ca at 2.38 Å and 1 N at 2.91 Å (of which 1 H is now 3.23 Å away), and lies 1.7 Å off the site, and one H atom has moved 1.3 Å off its site.", "At a charge of 0, HSE06 leaves a force of 0.8 eV/Å, net of any in the perfect cell, on an atom of a localised state that misses being stable by 0.41 eV, so that state might gain up to some tenths of an eV by relaxing.", "HSE06 often makes so wide a gap too narrow, by a few tenths of an eV or, in the widest, by over 2 eV, so levels may lie further from one edge or both than is given, and one just inside the true gap may be missed."], "on_the_method": {"known_error": "Twenty donors' levels were 0.13 eV from measured ones on average, but the eight deeper than 0.1 eV were 0.3 off and the worst 1.2."}}, "run_times": {"this_property": ["Our DFT code, r²SCAN single point (28 atoms, 24 k-points): 19 s on 4 vCPUs (AMD EPYC).", "Our DFT code, HSE06 single point with band energies (28 atoms, 18 k-points, bands at 2 k-points): 2.5 min on 16 vCPUs (AMD EPYC).", "Our DFT code, r²SCAN single point with band energies (28 atoms, 48 k-points, bands at 4 k-points): 9 s on 16 vCPUs (AMD EPYC).", "Our DFT code, r²SCAN DFPT Γ-point phonons, permittivity and Born charges with their ground state (28 atoms, 24 k-points, further k-points of its own for the field's response): 71 s on 16 vCPUs (AMD EPYC).", "pydefect, finite-size charge corrections, 25 runs: 2 to 7 s each on 4 vCPUs, summing to 87 s.", "Its runs, timed or not, include those on the perfect crystal, and the semilocal search for the defect's structures."]}}